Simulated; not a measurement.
{"material": "amorphous Zr₅₀Hf₄₂La₈ oxide", "nominal_atomic_percent": {"Hf": 14.19, "La": 2.7, "O": 66.22, "Zr": 16.89}, "how_its_cells_were_made": "The learned potential PET-MAD-S 1.6 cooled 6 melts of about 99 atoms (starting temperature 4000 to 4500 K) at 88 to 300 K/ps, with its pressure corrected to DFT's, to 45% of their starting temperature, and then to 300 K in a few ps. VASP, in r²SCAN+rVV10 without spin, then relaxed each glass's atoms and volume at 0 K. Springs kept the hot anions from pairing. So fast a quench leaves more disorder than a real glass has, and the composition may really crystallise or unmix.", "cell": "Number 4 of 6. One cell's values scatter about the glass's.", "atoms_in_the_cell": {"Hf": 14, "La": 2, "O": 65, "Zr": 17}, "structure": {"method": "A learned potential's quench, last relaxed in r²SCAN+rVV10 by our DFT code.", "cubic_cell_side_angstrom": 10.557, "positions_angstrom": {"Hf": [[3.64, 10.2, 1.42], [5.04, 9.56, 4.82], [3.12, 7.21, 6.96], [4.55, 2.9, 9.41], [4.45, 10.15, 8.58], [2.3, 7.92, 3.51], [3.09, 1.9, 6.55], [7.14, 4.33, 1.57], [0.13, 5.44, 1.51], [10.55, 2.76, 6.36], [9.57, 7.44, 3.7], [1.81, 4.35, 9.3], [3.92, 4.92, 1.56], [3.06, 4.74, 4.72]], "La": [[7.14, 1.03, 6.91], [8.64, 3.9, 8.93]], "O": [[6.04, 4.4, 3.55], [9.18, 2.0, 7.68], [4.96, 1.11, 2.35], [2.28, 0.99, 1.84], [10.3, 1.12, 2.83], [10.54, 3.95, 10.51], [1.79, 3.22, 5.23], [1.86, 5.98, 5.75], [1.41, 2.15, 7.77], [2.68, 9.77, 10.07], [0.78, 6.37, 3.18], [2.55, 2.59, 10.03], [4.33, 3.37, 5.5], [4.42, 5.9, 5.83], [4.07, 8.04, 8.66], [4.77, 1.6, 7.74], [5.95, 8.29, 3.15], [3.62, 6.19, 3.29], [3.37, 8.41, 5.4], [8.29, 8.71, 8.3], [7.12, 0.62, 9.38], [9.01, 6.22, 8.19], [4.57, 0.98, 10.19], [0.34, 4.35, 7.85], [6.27, 7.93, 5.53], [8.0, 2.72, 0.45], [8.58, 9.08, 3.35], [4.2, 4.87, 10.01], [5.75, 5.84, 1.5], [7.83, 5.4, 10.53], [0.83, 3.44, 2.4], [9.17, 2.28, 4.91], [3.46, 3.48, 3.04], [1.12, 0.92, 5.45], [6.08, 6.29, 8.05], [6.91, 7.78, 10.52], [9.2, 6.95, 1.69], [7.91, 6.18, 3.72], [3.89, 7.18, 0.59], [1.19, 8.03, 7.1], [7.84, 0.28, 1.77], [3.68, 9.41, 3.23], [0.65, 8.72, 4.35], [3.97, 0.94, 4.93], [1.97, 8.5, 1.62], [6.54, 0.45, 4.57], [6.31, 3.53, 8.5], [9.06, 4.26, 2.39], [2.79, 0.06, 7.63], [10.35, 1.14, 10.38], [7.35, 2.44, 3.05], [9.34, 7.35, 5.8], [2.15, 6.22, 8.57], [7.13, 5.44, 5.91], [5.48, 9.82, 6.92], [6.73, 2.99, 5.72], [0.29, 6.81, 10.36], [2.08, 5.32, 0.74], [5.47, 3.25, 0.85], [5.62, 9.74, 0.87], [9.05, 10.29, 5.72], [9.78, 4.62, 5.66], [9.08, 9.12, 0.28], [0.15, 10.23, 8.25], [3.47, 3.8, 7.83]], "Zr": [[2.21, 7.67, 10.29], [1.52, 0.83, 9.31], [5.38, 2.29, 3.93], [5.41, 6.61, 9.96], [0.13, 6.18, 6.89], [9.87, 2.44, 1.35], [7.27, 8.86, 1.68], [0.33, 9.73, 6.17], [5.95, 6.49, 4.07], [8.12, 4.07, 4.53], [7.55, 7.35, 6.96], [8.99, 10.4, 9.38], [1.62, 1.91, 3.41], [5.61, 4.43, 6.83], [8.86, 7.22, 10.05], [8.52, 0.58, 3.81], [6.36, 1.25, 0.82]]}}, "density": {"method": "The volume that VASP's r²SCAN+rVV10 gave after the learned potential's quench.", "known_error": "It was 4% from the measured density (root mean square) in 45 oxide glasses and dense films.", "g_per_cm3": 7.57}, "thermal_conductivity": {"method": "Calculated by the harmonic theory of Allen and Feldman, in r²SCAN+rVV10 without spin, by our plane-wave PAW DFT code. That relaxed the cell's atoms again at its volume, to 0.003 eV/Å, and found its force constants by perturbation theory, at 500 eV and Γ. They were interpolated to 4×4×4 wavevectors, with the long-ranged forces of the Born charges. A mode's diffusivity sums its couplings to the others by the heat flux, and we gave that sum's delta function a Gaussian's standard deviation of 1.1 meV, which is four spacings of the lower half of the modes. The modes have Bose–Einstein statistics, and the structure is frozen at every temperature. Anharmonicity, the long free paths of sound waves, any electrons' heat and a film's interfaces are left out.", "known_error": "It usually reads low, and it failed its check on films. For about 55 bulk oxide glasses at room temperature, it gave a median 0.8 of the measured value, and 0.65 to 1.1 for eight in ten. About a quarter of those were measured as diffusivities, which we multiplied by our own heat capacities. For 19 oxide and nitride films the median was 0.8 too, but that range was 0.5 to 1.6, and it predicted the changes between one laboratory's films no better than assuming none. In–Zn and In–Ga–Zn oxides read 0.45 to 0.75, and no oxide of Hf or Zr could be checked. Other temperatures are nearly unchecked, and the cold values can be much lower still, as Si₃N₄'s was at 100 K.", "at_300_k_w_per_m_k": 0.978, "along_x_y_and_z_at_300_k_w_per_m_k": [0.992, 0.99, 0.953], "by_temperature_w_per_m_k": {"100 K": 0.464, "150 K": 0.661, "200 K": 0.805, "250 K": 0.907, "300 K": 0.978, "400 K": 1.07, "500 K": 1.11, "600 K": 1.14}}, "dielectric_response": {"method": "Perturbation theory in r²SCAN+rVV10 by our DFT code, on a shifted 2×2×2 mesh, with the ions' part from the harmonic modes at Γ. One soft mode can dominate that part in a cell.", "known_error": "These weren't themselves checked against measurements. In 356 oxide cells both constants were a median 2% above those of a method in VASP, whose static constant erred by about 25% against measured oxides. That one was 1.6 to 1.8 times too high for five of nine films with much La or Zr, and only 0.4 to 0.6 of the four highest measured constants, those of Nb₂O₅, SrTa₂O₆, LaLuO₃ and a bismuth borate.", "electronic_dielectric_constant": 4.78, "static_dielectric_constant": 27.4, "mean_born_charges_e": {"Hf": 5.09, "La": 4.24, "O": -2.59, "Zr": 5.23}}, "notes_on_the_results": {"remarks": ["2 of the 6 melts showed Bragg peaks at first, and ended amorphous only when cooled again, faster."]}, "run_times": ["r²SCAN+rVV10 relaxation, perturbation theory with a field and Allen–Feldman sums in our DFT code (98 atoms): 657 s on 16 vCPUs (AMD EPYC)."]}